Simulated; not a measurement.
{"formula": "Nb6VPt", "space_group": "Pm-3", "property": "orbital make-up of the electronic states", "method": {"name": "r²SCAN, with Löwdin's projections of the states", "program": "our DFT code", "known_error": "In our tests on 61 crystals, our DFT code and VASP agreed within 0.05 eV on a centre and 1 point on a share nine times in ten, but another choice of orbitals often changes a share by 10 to 60% of itself, and typically moves a centre by 0.1 eV, or by 0.3 for an early metal's d and 0.7 for a metal's p."}, "notes": ["Our DFT code projects the states on free atoms' orbitals, made orthogonal by Löwdin's method, and our own script averages over energy, so counts and shares are approximate.", "A shell's centre is the mean energy of the middle 80% of its filled states, over all its element's atoms, and its marks are the means around their 10% and 90% points. Its count includes its share of the bonds, so a formally empty shell has one too.", "Energies are from the Fermi level, and states are counted down to −12 eV, or −17 for Nb 4d and V 3d. A shell may have gaps between its marks, so its centre is a mean and needn't be a level. Weight in a distant band can pull a mark far out, and the centre too.", "Densities of states are of both spins, and are converged to about 5%, except beside narrow peaks and in dips. Those at the Fermi level are averaged over about 0.1 eV, so beside a steep edge they take in its tail.", "The rest of the states lies in shells that aren't named, such as most elements' outer s, or in no orbital, as between the atoms. Most metals' empty p shells aren't projected on, so their neighbours' counts and shares take in part of that weight.", "These states are calculated without spin–orbit coupling, which would split Pt 5d.", "The remaining notes are on the crystal's structure and ground state.", "r²SCAN can give a metal moments that are too large, or that the real one lacks, and can choose the wrong order."], "structure": {"cell": {"a": 5.174}, "sites": [["Nb", "6f", 0.2485, 0, 0.5], ["V", "1a", 0, 0, 0], ["Pt", "1b", 0.5, 0.5, 0.5]], "relaxed_in": "r²SCAN", "starting_structure": "a calculated one from the Alexandria database"}, "values": {"filled_shells": {"Nb 4d": {"electrons_per_atom": 4.3, "centre_eV": -1.98, "lower_mark_eV": -4.3, "upper_mark_eV": -0.5}, "V 3d": {"electrons_per_atom": 3.7, "centre_eV": -1.34, "lower_mark_eV": -2.8, "upper_mark_eV": -0.2}, "Pt 5d": {"electrons_per_atom": 8.7, "centre_eV": -4.34, "lower_mark_eV": -4.9, "upper_mark_eV": -2.3}}, "states_at_the_fermi_level_per_eV_per_atom": 0.98, "mean_states_per_eV_per_atom_in_ranges_from_the_fermi_level": {"−1.5 to 0 eV": 1.12, "−0.3 to 0 eV": 1.04, "0 to 0.3 eV": 1.05, "0 to 1.5 eV": 0.86}, "shares_at_the_fermi_level_percent": {"Nb 4d": 68, "V 3d": 15, "Pt 5d": 4, "the rest": 12}, "states_at_the_fermi_level_per_eV_per_atom_of_its_element": {"Nb 4d": 0.9, "V 3d": 1.21, "Pt 5d": 0.32}}, "ground_state": {"method": "r²SCAN", "program": "our DFT code", "energy_above_hull_meV_per_atom": 20, "magnetic_order": "ferromagnetic"}, "notes_on_the_results": {"notes": ["Within 1.5 eV of the Fermi level the density of states, per eV and atom and averaged over about 0.1 eV, is highest (1.27) at −1.00 eV. It stays above half of that from −2.78 to +0.72 eV, which reaches beyond those 1.5 eV. Within 1.5 eV of the Fermi level it is lowest (0.60) at +0.80 eV."]}, "run_times": {"this_property": ["Our DFT code, r²SCAN single point with density of states (8 atoms, 7×7×7 k-mesh, 13×13×13 k-mesh for the density of states, spin-polarised): 21 s on 16 vCPUs (AMD EPYC)."]}}